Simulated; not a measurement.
{"series": "In on the Hf site of amorphous HfO₂ in a stack of amorphous HfO₂ on amorphous In₂O₃, by its depth at interface 1, amorphous In₂O₃ under amorphous HfO₂", "what_changes": "its depth, and with it the local bonds and strain, and the potential of any built-in field, which in a glass is an accident of this small cell", "about": "These values are gathered from the members' own records, and the series may have further members that aren't given here. A pair of members is compared in the methods that have both. The methods disagree on it if two put it in opposite orders, each by more than any stated margin, and it's otherwise too close to tell if one is within that margin. Signs are counted likewise. A percentage is null where the mean size is within the margin. Agreement between methods doesn't show that they're right.", "quantities": [{"quantity": "the level +1/0, in eV over the valence edge of amorphous In₂O₃", "methods_and_checks": ["Plane-wave PAW DFT, with waves that fade out about a cutoff of 510 eV and end at 561, the one k-point (¼, ¼, ¼) and 0.01 eV of Gaussian smearing. The meta-GGA r²SCAN and the screened hybrid HSE06 each relaxed all the atoms, at a fixed lattice. Each cell is a periodic stack of 200 to 350 atoms or so, and a charge's images are corrected for in a model of layered dielectrics. Each charge has the lowest form that a search found near that site with the charge kept at the defect. Where a level lies outside the stack's gap, one of its charges is only metastable, and may lie several eV over a form that gives its carrier to the bands. A layer's band edges are calculated apart, in the same functional on a k-mesh, and lined up by the potential at its inner atoms. They are the bulk material's, and lack a thin layer's confinement, though a monolayer's are those of the lone sheet. A crystal's have r²SCAN's shift from spin–orbit coupling, which nothing else has, and a glass's lie in the tails of its bands. Against 10 measured levels of dangling bonds at Si and SiC under SiO₂, HSE06 was 0.58 eV off on average (28% of the gap). That failed our check, as it did no better between like cases than predicting no change. On Si its +1/0 levels were on average 0.31 eV too low (28%), and its 0/−1 levels 0.13 eV too high (12%). On SiC those of a C adatom over a second-layer C, which may not be the measured centre, were 2.01 eV too high (62%). Against 46 measured levels of main-group defects in bulk crystals, placed in the middle of such stacks' channels, HSE06 gave a value for 43, and was 0.13 eV off on average (7% of the gap). That missed our marks, but beat predicting no change between like cases. Against 24 measured levels of transition metals placed likewise, HSE06 was 0.18 eV off on average (13% of the gap). That passed our check. Against 9 measured levels in insulators, which are less surely assigned, HSE06 gave a value for 7, and was 0.54 eV off on average (8% of the insulator's calculated gap), mostly too low. That missed our marks, but beat predicting no change between like cases. Against 36 measured valence offsets at insulators, HSE06 was 0.73 eV off on average (36% of their size), mostly too low. That missed our marks, but beat predicting no change between like cases. HSE06's isotropic hyperfine couplings were a median of 22% from 9 measured ones. That missed our marks, but beat predicting no change between like cases."], "members": [{"member": "0.4 Å into the amorphous HfO₂ from interface 1, amorphous In₂O₃ under amorphous HfO₂ (at Hf139, which was bonded to six O)", "note": "In HSE06 these two charges are never the lowest together. In HSE06's charge +1 the stack's own anions have bonded to each other (O107–O197), which takes two holes. A level that makes such a bond may be the stack's own, and the search reaches it beside only some defects. In a cell of twice the area, charge −1 relaxed to other bonds, which is part of its change there.", "HSE06": 1.87, "HISS": 2.52, "TASK": 0.7, "r²SCAN": 0.78}, {"member": "1.3 Å into the amorphous HfO₂ from interface 1, amorphous In₂O₃ under amorphous HfO₂ (at Hf156, which was bonded to six O)", "note": "In HSE06 these two charges are never the lowest together. In HSE06's charge +1 the stack's own anions have bonded to each other (O126–O225), which takes two holes. A level that makes such a bond may be the stack's own, and the search reaches it beside only some defects. A cell of twice the area moves HSE06's energy of charge 0 by -0.20 eV and −1 by -0.19 eV, so the values aren't converged to better than that. In a cell of twice the area, charge 0 relaxed to other bonds, which is part of its change there. In HSE06's charge +1 the atoms that have moved or rebonded reach nearly or right across the cell, so that form may need its own periodic images. ", "HSE06": 2.07, "HISS": 2.65, "TASK": 0.89, "r²SCAN": 1.0}, {"member": "2.2 Å into the amorphous HfO₂ from interface 1, amorphous In₂O₃ under amorphous HfO₂ (at Hf141, which was bonded to six O)", "note": "In HSE06 these two charges are never the lowest together. In HSE06's charge +1 the stack's own anions have bonded to each other (O107–O197), which takes two holes. A level that makes such a bond may be the stack's own, and the search reaches it beside only some defects.", "HSE06": 1.9, "HISS": 2.54, "TASK": 0.7, "r²SCAN": 0.78}, {"member": "5.4 Å into the amorphous HfO₂ from interface 1, amorphous In₂O₃ under amorphous HfO₂ (at Hf132, which was bonded to seven O)", "note": "In HSE06 these two charges are never the lowest together. In HSE06 these atoms have left their sites in the clean stack, by up to 2.8 Å: in charge +1, O171. The energies and levels of such a charge include that rearrangement. In HSE06's charge +1 the stack's own anions have bonded to each other (O171–O207), which takes two holes. A level that makes such a bond may be the stack's own, and the search reaches it beside only some defects.", "HSE06": 1.51, "HISS": 1.99, "TASK": 0.76}], "agreement": {"margin": 0.05, "HISS against HSE06": {"on_each_member's_sign": {"agree": 4, "disagree": 0}, "on_each_pair's_order": {"agree": 5, "disagree": 0, "too_close_to_tell": 1}, "mean_difference": 0.588, "mean_absolute_difference_as_percent_of_the_mean_size": 32.0, "mean_absolute_difference_in_changes_between_members_as_percent_of_their_mean_size": 33.3}, "TASK against HSE06": {"on_each_member's_sign": {"agree": 4, "disagree": 0}, "on_each_pair's_order": {"agree": 3, "disagree": 2, "too_close_to_tell": 1}, "mean_difference": -1.07, "mean_absolute_difference_as_percent_of_the_mean_size": 58.5, "mean_absolute_difference_in_changes_between_members_as_percent_of_their_mean_size": 79.5}, "r²SCAN against HSE06": {"on_each_member's_sign": {"agree": 3, "disagree": 0}, "on_each_pair's_order": {"agree": 2, "disagree": 0, "too_close_to_tell": 1}, "mean_difference": -1.09, "mean_absolute_difference_as_percent_of_the_mean_size": 56.2, "mean_absolute_difference_in_changes_between_members_as_percent_of_their_mean_size": 25.0}}}, {"quantity": "the level +1/−1, in eV over the valence edge of amorphous In₂O₃", "methods_and_checks": ["Plane-wave PAW DFT, with waves that fade out about a cutoff of 510 eV and end at 561, the one k-point (¼, ¼, ¼) and 0.01 eV of Gaussian smearing. The meta-GGA r²SCAN and the screened hybrid HSE06 each relaxed all the atoms, at a fixed lattice. Each cell is a periodic stack of 200 to 350 atoms or so, and a charge's images are corrected for in a model of layered dielectrics. Each charge has the lowest form that a search found near that site with the charge kept at the defect. Where a level lies outside the stack's gap, one of its charges is only metastable, and may lie several eV over a form that gives its carrier to the bands. A layer's band edges are calculated apart, in the same functional on a k-mesh, and lined up by the potential at its inner atoms. They are the bulk material's, and lack a thin layer's confinement, though a monolayer's are those of the lone sheet. A crystal's have r²SCAN's shift from spin–orbit coupling, which nothing else has, and a glass's lie in the tails of its bands. Against 10 measured levels of dangling bonds at Si and SiC under SiO₂, HSE06 was 0.58 eV off on average (28% of the gap). That failed our check, as it did no better between like cases than predicting no change. On Si its +1/0 levels were on average 0.31 eV too low (28%), and its 0/−1 levels 0.13 eV too high (12%). On SiC those of a C adatom over a second-layer C, which may not be the measured centre, were 2.01 eV too high (62%). Against 46 measured levels of main-group defects in bulk crystals, placed in the middle of such stacks' channels, HSE06 gave a value for 43, and was 0.13 eV off on average (7% of the gap). That missed our marks, but beat predicting no change between like cases. Against 24 measured levels of transition metals placed likewise, HSE06 was 0.18 eV off on average (13% of the gap). That passed our check. Against 9 measured levels in insulators, which are less surely assigned, HSE06 gave a value for 7, and was 0.54 eV off on average (8% of the insulator's calculated gap), mostly too low. That missed our marks, but beat predicting no change between like cases. Against 36 measured valence offsets at insulators, HSE06 was 0.73 eV off on average (36% of their size), mostly too low. That missed our marks, but beat predicting no change between like cases. HSE06's isotropic hyperfine couplings were a median of 22% from 9 measured ones. That missed our marks, but beat predicting no change between like cases."], "members": [{"member": "0.4 Å into the amorphous HfO₂ from interface 1, amorphous In₂O₃ under amorphous HfO₂ (at Hf139, which was bonded to six O)", "note": "In HSE06's charge +1 the stack's own anions have bonded to each other (O107–O197), which takes two holes. A level that makes such a bond may be the stack's own, and the search reaches it beside only some defects. In a cell of twice the area, charge −1 relaxed to other bonds, which is part of its change there.", "HSE06": 1.52, "HISS": 2.01, "TASK": 0.6, "r²SCAN": 0.66}, {"member": "1.3 Å into the amorphous HfO₂ from interface 1, amorphous In₂O₃ under amorphous HfO₂ (at Hf156, which was bonded to six O)", "note": "In HSE06's charge +1 the stack's own anions have bonded to each other (O126–O225), which takes two holes. A level that makes such a bond may be the stack's own, and the search reaches it beside only some defects. A cell of twice the area moves HSE06's energy of charge 0 by -0.20 eV and −1 by -0.19 eV, so the values aren't converged to better than that. In a cell of twice the area, charge 0 relaxed to other bonds, which is part of its change there. In HSE06's charge +1 the atoms that have moved or rebonded reach nearly or right across the cell, so that form may need its own periodic images. ", "HSE06": 1.6, "HISS": 2.1, "TASK": 0.62, "r²SCAN": 0.71}, {"member": "2.2 Å into the amorphous HfO₂ from interface 1, amorphous In₂O₃ under amorphous HfO₂ (at Hf141, which was bonded to six O)", "note": "In HSE06's charge +1 the stack's own anions have bonded to each other (O107–O197), which takes two holes. A level that makes such a bond may be the stack's own, and the search reaches it beside only some defects.", "HSE06": 1.49, "HISS": 2.03, "TASK": 0.51, "r²SCAN": 0.59}, {"member": "5.4 Å into the amorphous HfO₂ from interface 1, amorphous In₂O₃ under amorphous HfO₂ (at Hf132, which was bonded to seven O)", "note": "In HSE06 these atoms have left their sites in the clean stack, by up to 2.8 Å: in charge +1, O171. The energies and levels of such a charge include that rearrangement. In HSE06's charge +1 the stack's own anions have bonded to each other (O171–O207), which takes two holes. A level that makes such a bond may be the stack's own, and the search reaches it beside only some defects.", "HSE06": 1.12, "HISS": 1.57, "TASK": 0.34, "r²SCAN": 0.29}], "agreement": {"margin": 0.05, "HISS against HSE06": {"on_each_member's_sign": {"agree": 4, "disagree": 0}, "on_each_pair's_order": {"agree": 5, "disagree": 0, "too_close_to_tell": 1}, "mean_difference": 0.495, "mean_absolute_difference_as_percent_of_the_mean_size": 34.6, "mean_absolute_difference_in_changes_between_members_as_percent_of_their_mean_size": 19.0}, "TASK against HSE06": {"on_each_member's_sign": {"agree": 4, "disagree": 0}, "on_each_pair's_order": {"agree": 4, "disagree": 0, "too_close_to_tell": 2}, "mean_difference": -0.915, "mean_absolute_difference_as_percent_of_the_mean_size": 63.9, "mean_absolute_difference_in_changes_between_members_as_percent_of_their_mean_size": 44.9}, "r²SCAN against HSE06": {"on_each_member's_sign": {"agree": 4, "disagree": 0}, "on_each_pair's_order": {"agree": 4, "disagree": 0, "too_close_to_tell": 2}, "mean_difference": -0.87, "mean_absolute_difference_as_percent_of_the_mean_size": 60.7, "mean_absolute_difference_in_changes_between_members_as_percent_of_their_mean_size": 16.3}}}, {"quantity": "the level 0/−1, in eV over the valence edge of amorphous In₂O₃", "methods_and_checks": ["Plane-wave PAW DFT, with waves that fade out about a cutoff of 510 eV and end at 561, the one k-point (¼, ¼, ¼) and 0.01 eV of Gaussian smearing. The meta-GGA r²SCAN and the screened hybrid HSE06 each relaxed all the atoms, at a fixed lattice. Each cell is a periodic stack of 200 to 350 atoms or so, and a charge's images are corrected for in a model of layered dielectrics. Each charge has the lowest form that a search found near that site with the charge kept at the defect. Where a level lies outside the stack's gap, one of its charges is only metastable, and may lie several eV over a form that gives its carrier to the bands. A layer's band edges are calculated apart, in the same functional on a k-mesh, and lined up by the potential at its inner atoms. They are the bulk material's, and lack a thin layer's confinement, though a monolayer's are those of the lone sheet. A crystal's have r²SCAN's shift from spin–orbit coupling, which nothing else has, and a glass's lie in the tails of its bands. Against 10 measured levels of dangling bonds at Si and SiC under SiO₂, HSE06 was 0.58 eV off on average (28% of the gap). That failed our check, as it did no better between like cases than predicting no change. On Si its +1/0 levels were on average 0.31 eV too low (28%), and its 0/−1 levels 0.13 eV too high (12%). On SiC those of a C adatom over a second-layer C, which may not be the measured centre, were 2.01 eV too high (62%). Against 46 measured levels of main-group defects in bulk crystals, placed in the middle of such stacks' channels, HSE06 gave a value for 43, and was 0.13 eV off on average (7% of the gap). That missed our marks, but beat predicting no change between like cases. Against 24 measured levels of transition metals placed likewise, HSE06 was 0.18 eV off on average (13% of the gap). That passed our check. Against 9 measured levels in insulators, which are less surely assigned, HSE06 gave a value for 7, and was 0.54 eV off on average (8% of the insulator's calculated gap), mostly too low. That missed our marks, but beat predicting no change between like cases. Against 36 measured valence offsets at insulators, HSE06 was 0.73 eV off on average (36% of their size), mostly too low. That missed our marks, but beat predicting no change between like cases. HSE06's isotropic hyperfine couplings were a median of 22% from 9 measured ones. That missed our marks, but beat predicting no change between like cases."], "members": [{"member": "0.4 Å into the amorphous HfO₂ from interface 1, amorphous In₂O₃ under amorphous HfO₂ (at Hf139, which was bonded to six O)", "note": "In HSE06 these two charges are never the lowest together. In HSE06's charge +1 the stack's own anions have bonded to each other (O107–O197), which takes two holes. A level that makes such a bond may be the stack's own, and the search reaches it beside only some defects. In a cell of twice the area, charge −1 relaxed to other bonds, which is part of its change there.", "HSE06": 1.17, "HISS": 1.5, "TASK": 0.5, "r²SCAN": 0.54}, {"member": "1.3 Å into the amorphous HfO₂ from interface 1, amorphous In₂O₃ under amorphous HfO₂ (at Hf156, which was bonded to six O)", "note": "In HSE06 these two charges are never the lowest together. In HSE06's charge +1 the stack's own anions have bonded to each other (O126–O225), which takes two holes. A level that makes such a bond may be the stack's own, and the search reaches it beside only some defects. A cell of twice the area moves HSE06's energy of charge 0 by -0.20 eV and −1 by -0.19 eV, so the values aren't converged to better than that. In a cell of twice the area, charge 0 relaxed to other bonds, which is part of its change there. In HSE06's charge +1 the atoms that have moved or rebonded reach nearly or right across the cell, so that form may need its own periodic images. ", "HSE06": 1.13, "HISS": 1.55, "TASK": 0.35, "r²SCAN": 0.42}, {"member": "2.2 Å into the amorphous HfO₂ from interface 1, amorphous In₂O₃ under amorphous HfO₂ (at Hf141, which was bonded to six O)", "note": "In HSE06 these two charges are never the lowest together. In HSE06's charge +1 the stack's own anions have bonded to each other (O107–O197), which takes two holes. A level that makes such a bond may be the stack's own, and the search reaches it beside only some defects.", "HSE06": 1.08, "HISS": 1.52, "TASK": 0.33, "r²SCAN": 0.39}, {"member": "5.4 Å into the amorphous HfO₂ from interface 1, amorphous In₂O₃ under amorphous HfO₂ (at Hf132, which was bonded to seven O)", "note": "In HSE06 these two charges are never the lowest together. In HSE06 these atoms have left their sites in the clean stack, by up to 2.8 Å: in charge +1, O171. The energies and levels of such a charge include that rearrangement. In HSE06's charge +1 the stack's own anions have bonded to each other (O171–O207), which takes two holes. A level that makes such a bond may be the stack's own, and the search reaches it beside only some defects.", "HSE06": 0.73, "HISS": 1.15, "TASK": -0.08}], "agreement": {"margin": 0.05, "HISS against HSE06": {"on_each_member's_sign": {"agree": 4, "disagree": 0}, "on_each_pair's_order": {"agree": 3, "disagree": 0, "too_close_to_tell": 3}, "mean_difference": 0.403, "mean_absolute_difference_as_percent_of_the_mean_size": 39.2, "mean_absolute_difference_in_changes_between_members_as_percent_of_their_mean_size": 24.1}, "TASK against HSE06": {"on_each_member's_sign": {"agree": 3, "disagree": 1}, "on_each_pair's_order": {"agree": 4, "disagree": 0, "too_close_to_tell": 2}, "mean_difference": -0.752, "mean_absolute_difference_as_percent_of_the_mean_size": 73.2, "mean_absolute_difference_in_changes_between_members_as_percent_of_their_mean_size": 32.8}, "r²SCAN against HSE06": {"on_each_member's_sign": {"agree": 3, "disagree": 0}, "on_each_pair's_order": {"agree": 1, "disagree": 0, "too_close_to_tell": 2}, "mean_difference": -0.677, "mean_absolute_difference_as_percent_of_the_mean_size": 60.1, "mean_absolute_difference_in_changes_between_members_as_percent_of_their_mean_size": 88.9}}}, {"quantity": "the formation energy of charge +1, in eV, with atoms exchanged with their elements and the Fermi level at the valence edge of amorphous In₂O₃", "methods_and_checks": ["Plane-wave PAW DFT, with waves that fade out about a cutoff of 510 eV and end at 561, the one k-point (¼, ¼, ¼) and 0.01 eV of Gaussian smearing. The meta-GGA r²SCAN and the screened hybrid HSE06 each relaxed all the atoms, at a fixed lattice. Each cell is a periodic stack of 200 to 350 atoms or so, and a charge's images are corrected for in a model of layered dielectrics. Each charge has the lowest form that a search found near that site with the charge kept at the defect. Where a level lies outside the stack's gap, one of its charges is only metastable, and may lie several eV over a form that gives its carrier to the bands. A layer's band edges are calculated apart, in the same functional on a k-mesh, and lined up by the potential at its inner atoms. They are the bulk material's, and lack a thin layer's confinement, though a monolayer's are those of the lone sheet. A crystal's have r²SCAN's shift from spin–orbit coupling, which nothing else has, and a glass's lie in the tails of its bands. Against 10 measured levels of dangling bonds at Si and SiC under SiO₂, HSE06 was 0.58 eV off on average (28% of the gap). That failed our check, as it did no better between like cases than predicting no change. On Si its +1/0 levels were on average 0.31 eV too low (28%), and its 0/−1 levels 0.13 eV too high (12%). On SiC those of a C adatom over a second-layer C, which may not be the measured centre, were 2.01 eV too high (62%). Against 46 measured levels of main-group defects in bulk crystals, placed in the middle of such stacks' channels, HSE06 gave a value for 43, and was 0.13 eV off on average (7% of the gap). That missed our marks, but beat predicting no change between like cases. Against 24 measured levels of transition metals placed likewise, HSE06 was 0.18 eV off on average (13% of the gap). That passed our check. Against 9 measured levels in insulators, which are less surely assigned, HSE06 gave a value for 7, and was 0.54 eV off on average (8% of the insulator's calculated gap), mostly too low. That missed our marks, but beat predicting no change between like cases. Against 36 measured valence offsets at insulators, HSE06 was 0.73 eV off on average (36% of their size), mostly too low. That missed our marks, but beat predicting no change between like cases. HSE06's isotropic hyperfine couplings were a median of 22% from 9 measured ones. That missed our marks, but beat predicting no change between like cases."], "members": [{"member": "0.4 Å into the amorphous HfO₂ from interface 1, amorphous In₂O₃ under amorphous HfO₂ (at Hf139, which was bonded to six O)", "note": "In HSE06's charge +1 the stack's own anions have bonded to each other (O107–O197), which takes two holes. A level that makes such a bond may be the stack's own, and the search reaches it beside only some defects. In a cell of twice the area, charge −1 relaxed to other bonds, which is part of its change there.", "HSE06": 5.49, "HISS": 5.11, "r²SCAN": 6.35}, {"member": "1.3 Å into the amorphous HfO₂ from interface 1, amorphous In₂O₃ under amorphous HfO₂ (at Hf156, which was bonded to six O)", "note": "In HSE06's charge +1 the stack's own anions have bonded to each other (O126–O225), which takes two holes. A level that makes such a bond may be the stack's own, and the search reaches it beside only some defects. A cell of twice the area moves HSE06's energy of charge 0 by -0.20 eV and −1 by -0.19 eV, so the values aren't converged to better than that. In a cell of twice the area, charge 0 relaxed to other bonds, which is part of its change there. In HSE06's charge +1 the atoms that have moved or rebonded reach nearly or right across the cell, so that form may need its own periodic images. ", "HSE06": 5.72, "HISS": 5.29, "r²SCAN": 6.62}, {"member": "2.2 Å into the amorphous HfO₂ from interface 1, amorphous In₂O₃ under amorphous HfO₂ (at Hf141, which was bonded to six O)", "note": "In HSE06's charge +1 the stack's own anions have bonded to each other (O107–O197), which takes two holes. A level that makes such a bond may be the stack's own, and the search reaches it beside only some defects.", "HSE06": 5.52, "HISS": 5.12, "r²SCAN": 6.41}, {"member": "5.4 Å into the amorphous HfO₂ from interface 1, amorphous In₂O₃ under amorphous HfO₂ (at Hf132, which was bonded to seven O)", "note": "In HSE06 these atoms have left their sites in the clean stack, by up to 2.8 Å: in charge +1, O171. The energies and levels of such a charge include that rearrangement. In HSE06's charge +1 the stack's own anions have bonded to each other (O171–O207), which takes two holes. A level that makes such a bond may be the stack's own, and the search reaches it beside only some defects.", "HSE06": 6.58, "HISS": 6.33, "r²SCAN": 7.38}], "agreement": {"margin": 0.05, "all methods": {"on_each_member's_sign": {"agree": 4, "disagree": 0}, "on_each_pair's_order": {"agree": 5, "disagree": 0, "too_close_to_tell": 1}}, "HISS against HSE06": {"on_each_member's_sign": {"agree": 4, "disagree": 0}, "on_each_pair's_order": {"agree": 5, "disagree": 0, "too_close_to_tell": 1}, "mean_difference": -0.365, "mean_absolute_difference_as_percent_of_the_mean_size": 6.3, "mean_absolute_difference_in_changes_between_members_as_percent_of_their_mean_size": 16.1}, "r²SCAN against HSE06": {"on_each_member's_sign": {"agree": 4, "disagree": 0}, "on_each_pair's_order": {"agree": 5, "disagree": 0, "too_close_to_tell": 1}, "mean_difference": 0.863, "mean_absolute_difference_as_percent_of_the_mean_size": 14.8, "mean_absolute_difference_in_changes_between_members_as_percent_of_their_mean_size": 9.5}}}, {"quantity": "the formation energy of charge 0, in eV, with atoms exchanged with their elements", "methods_and_checks": ["Plane-wave PAW DFT, with waves that fade out about a cutoff of 510 eV and end at 561, the one k-point (¼, ¼, ¼) and 0.01 eV of Gaussian smearing. The meta-GGA r²SCAN and the screened hybrid HSE06 each relaxed all the atoms, at a fixed lattice. Each cell is a periodic stack of 200 to 350 atoms or so, and a charge's images are corrected for in a model of layered dielectrics. Each charge has the lowest form that a search found near that site with the charge kept at the defect. Where a level lies outside the stack's gap, one of its charges is only metastable, and may lie several eV over a form that gives its carrier to the bands. A layer's band edges are calculated apart, in the same functional on a k-mesh, and lined up by the potential at its inner atoms. They are the bulk material's, and lack a thin layer's confinement, though a monolayer's are those of the lone sheet. A crystal's have r²SCAN's shift from spin–orbit coupling, which nothing else has, and a glass's lie in the tails of its bands. Against 10 measured levels of dangling bonds at Si and SiC under SiO₂, HSE06 was 0.58 eV off on average (28% of the gap). That failed our check, as it did no better between like cases than predicting no change. On Si its +1/0 levels were on average 0.31 eV too low (28%), and its 0/−1 levels 0.13 eV too high (12%). On SiC those of a C adatom over a second-layer C, which may not be the measured centre, were 2.01 eV too high (62%). Against 46 measured levels of main-group defects in bulk crystals, placed in the middle of such stacks' channels, HSE06 gave a value for 43, and was 0.13 eV off on average (7% of the gap). That missed our marks, but beat predicting no change between like cases. Against 24 measured levels of transition metals placed likewise, HSE06 was 0.18 eV off on average (13% of the gap). That passed our check. Against 9 measured levels in insulators, which are less surely assigned, HSE06 gave a value for 7, and was 0.54 eV off on average (8% of the insulator's calculated gap), mostly too low. That missed our marks, but beat predicting no change between like cases. Against 36 measured valence offsets at insulators, HSE06 was 0.73 eV off on average (36% of their size), mostly too low. That missed our marks, but beat predicting no change between like cases. HSE06's isotropic hyperfine couplings were a median of 22% from 9 measured ones. That missed our marks, but beat predicting no change between like cases."], "members": [{"member": "0.4 Å into the amorphous HfO₂ from interface 1, amorphous In₂O₃ under amorphous HfO₂ (at Hf139, which was bonded to six O)", "note": "In HSE06's charge +1 the stack's own anions have bonded to each other (O107–O197), which takes two holes. A level that makes such a bond may be the stack's own, and the search reaches it beside only some defects. In a cell of twice the area, charge −1 relaxed to other bonds, which is part of its change there.", "HSE06": 7.35, "HISS": 7.62, "r²SCAN": 7.13}, {"member": "1.3 Å into the amorphous HfO₂ from interface 1, amorphous In₂O₃ under amorphous HfO₂ (at Hf156, which was bonded to six O)", "note": "In HSE06's charge +1 the stack's own anions have bonded to each other (O126–O225), which takes two holes. A level that makes such a bond may be the stack's own, and the search reaches it beside only some defects. A cell of twice the area moves HSE06's energy of charge 0 by -0.20 eV and −1 by -0.19 eV, so the values aren't converged to better than that. In a cell of twice the area, charge 0 relaxed to other bonds, which is part of its change there. In HSE06's charge +1 the atoms that have moved or rebonded reach nearly or right across the cell, so that form may need its own periodic images. ", "HSE06": 7.79, "HISS": 7.94, "r²SCAN": 7.62}, {"member": "2.2 Å into the amorphous HfO₂ from interface 1, amorphous In₂O₃ under amorphous HfO₂ (at Hf141, which was bonded to six O)", "note": "In HSE06's charge +1 the stack's own anions have bonded to each other (O107–O197), which takes two holes. A level that makes such a bond may be the stack's own, and the search reaches it beside only some defects.", "HSE06": 7.42, "HISS": 7.67, "r²SCAN": 7.19}, {"member": "5.4 Å into the amorphous HfO₂ from interface 1, amorphous In₂O₃ under amorphous HfO₂ (at Hf132, which was bonded to seven O)", "note": "In HSE06 these atoms have left their sites in the clean stack, by up to 2.8 Å: in charge +1, O171. The energies and levels of such a charge include that rearrangement. In HSE06's charge +1 the stack's own anions have bonded to each other (O171–O207), which takes two holes. A level that makes such a bond may be the stack's own, and the search reaches it beside only some defects.", "HSE06": 8.09, "HISS": 8.32}], "agreement": {"margin": 0.05, "all methods": {"on_each_member's_sign": {"agree": 4, "disagree": 0}, "on_each_pair's_order": {"agree": 5, "disagree": 0, "too_close_to_tell": 1}}, "HISS against HSE06": {"on_each_member's_sign": {"agree": 4, "disagree": 0}, "on_each_pair's_order": {"agree": 5, "disagree": 0, "too_close_to_tell": 1}, "mean_difference": 0.225, "mean_absolute_difference_as_percent_of_the_mean_size": 2.9, "mean_absolute_difference_in_changes_between_members_as_percent_of_their_mean_size": 14.7}, "r²SCAN against HSE06": {"on_each_member's_sign": {"agree": 3, "disagree": 0}, "on_each_pair's_order": {"agree": 3, "disagree": 0}, "mean_difference": -0.207, "mean_absolute_difference_as_percent_of_the_mean_size": 2.7, "mean_absolute_difference_in_changes_between_members_as_percent_of_their_mean_size": 13.6}}}, {"quantity": "the formation energy of charge −1, in eV, with atoms exchanged with their elements and the Fermi level at the valence edge of amorphous In₂O₃", "methods_and_checks": ["Plane-wave PAW DFT, with waves that fade out about a cutoff of 510 eV and end at 561, the one k-point (¼, ¼, ¼) and 0.01 eV of Gaussian smearing. The meta-GGA r²SCAN and the screened hybrid HSE06 each relaxed all the atoms, at a fixed lattice. Each cell is a periodic stack of 200 to 350 atoms or so, and a charge's images are corrected for in a model of layered dielectrics. Each charge has the lowest form that a search found near that site with the charge kept at the defect. Where a level lies outside the stack's gap, one of its charges is only metastable, and may lie several eV over a form that gives its carrier to the bands. A layer's band edges are calculated apart, in the same functional on a k-mesh, and lined up by the potential at its inner atoms. They are the bulk material's, and lack a thin layer's confinement, though a monolayer's are those of the lone sheet. A crystal's have r²SCAN's shift from spin–orbit coupling, which nothing else has, and a glass's lie in the tails of its bands. Against 10 measured levels of dangling bonds at Si and SiC under SiO₂, HSE06 was 0.58 eV off on average (28% of the gap). That failed our check, as it did no better between like cases than predicting no change. On Si its +1/0 levels were on average 0.31 eV too low (28%), and its 0/−1 levels 0.13 eV too high (12%). On SiC those of a C adatom over a second-layer C, which may not be the measured centre, were 2.01 eV too high (62%). Against 46 measured levels of main-group defects in bulk crystals, placed in the middle of such stacks' channels, HSE06 gave a value for 43, and was 0.13 eV off on average (7% of the gap). That missed our marks, but beat predicting no change between like cases. Against 24 measured levels of transition metals placed likewise, HSE06 was 0.18 eV off on average (13% of the gap). That passed our check. Against 9 measured levels in insulators, which are less surely assigned, HSE06 gave a value for 7, and was 0.54 eV off on average (8% of the insulator's calculated gap), mostly too low. That missed our marks, but beat predicting no change between like cases. Against 36 measured valence offsets at insulators, HSE06 was 0.73 eV off on average (36% of their size), mostly too low. That missed our marks, but beat predicting no change between like cases. HSE06's isotropic hyperfine couplings were a median of 22% from 9 measured ones. That missed our marks, but beat predicting no change between like cases."], "members": [{"member": "0.4 Å into the amorphous HfO₂ from interface 1, amorphous In₂O₃ under amorphous HfO₂ (at Hf139, which was bonded to six O)", "note": "In HSE06's charge +1 the stack's own anions have bonded to each other (O107–O197), which takes two holes. A level that makes such a bond may be the stack's own, and the search reaches it beside only some defects. In a cell of twice the area, charge −1 relaxed to other bonds, which is part of its change there.", "HSE06": 8.52, "HISS": 9.12, "r²SCAN": 7.67}, {"member": "1.3 Å into the amorphous HfO₂ from interface 1, amorphous In₂O₃ under amorphous HfO₂ (at Hf156, which was bonded to six O)", "note": "In HSE06's charge +1 the stack's own anions have bonded to each other (O126–O225), which takes two holes. A level that makes such a bond may be the stack's own, and the search reaches it beside only some defects. A cell of twice the area moves HSE06's energy of charge 0 by -0.20 eV and −1 by -0.19 eV, so the values aren't converged to better than that. In a cell of twice the area, charge 0 relaxed to other bonds, which is part of its change there. In HSE06's charge +1 the atoms that have moved or rebonded reach nearly or right across the cell, so that form may need its own periodic images. ", "HSE06": 8.92, "HISS": 9.49, "r²SCAN": 8.03}, {"member": "2.2 Å into the amorphous HfO₂ from interface 1, amorphous In₂O₃ under amorphous HfO₂ (at Hf141, which was bonded to six O)", "note": "In HSE06's charge +1 the stack's own anions have bonded to each other (O107–O197), which takes two holes. A level that makes such a bond may be the stack's own, and the search reaches it beside only some defects.", "HSE06": 8.5, "HISS": 9.18, "r²SCAN": 7.58}, {"member": "5.4 Å into the amorphous HfO₂ from interface 1, amorphous In₂O₃ under amorphous HfO₂ (at Hf132, which was bonded to seven O)", "note": "In HSE06 these atoms have left their sites in the clean stack, by up to 2.8 Å: in charge +1, O171. The energies and levels of such a charge include that rearrangement. In HSE06's charge +1 the stack's own anions have bonded to each other (O171–O207), which takes two holes. A level that makes such a bond may be the stack's own, and the search reaches it beside only some defects.", "HSE06": 8.82, "HISS": 9.47, "r²SCAN": 7.95}], "agreement": {"margin": 0.05, "all methods": {"on_each_member's_sign": {"agree": 4, "disagree": 0}, "on_each_pair's_order": {"agree": 4, "disagree": 1, "too_close_to_tell": 1}}, "HISS against HSE06": {"on_each_member's_sign": {"agree": 4, "disagree": 0}, "on_each_pair's_order": {"agree": 4, "disagree": 0, "too_close_to_tell": 2}, "mean_difference": 0.625, "mean_absolute_difference_as_percent_of_the_mean_size": 7.2, "mean_absolute_difference_in_changes_between_members_as_percent_of_their_mean_size": 24.4}, "r²SCAN against HSE06": {"on_each_member's_sign": {"agree": 4, "disagree": 0}, "on_each_pair's_order": {"agree": 5, "disagree": 0, "too_close_to_tell": 1}, "mean_difference": -0.883, "mean_absolute_difference_as_percent_of_the_mean_size": 10.2, "mean_absolute_difference_in_changes_between_members_as_percent_of_their_mean_size": 14.7}}}]}